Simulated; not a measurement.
{"formula": "Cs2HgSe2", "space_group": "Pbam", "property": "the gap and the moments in HISS, a hybrid with two range separations", "method": {"name": "a middle-range hybrid, starting from the crystal as relaxed in r²SCAN+rVV10", "program": "dft", "run_in": "HISS", "in_general": "HISS has exact exchange only at middle range (Lucero et al., 2012). Spin–orbit coupling and zero-point motion are left out. Allowing for those, in our tests it usually beat HSE06 in main-group semiconductors above 1.5 eV (tetrahedral ones mostly within 0.3), copper and silver halides, and wide-gap ionic crystals, though there it stays too narrow. Narrower gaps were too wide, and transition-metal oxides' by up to 3 eV. The DFT code gives the levels and the moments, and our own scripts find the band edges among them.", "caveats": ["The authors of HISS fitted its three parameters partly to the band gaps of a small set of solids, and this crystal may have been among them."]}, "notes": ["The DFT code calculated the crystal as relaxed in r²SCAN+rVV10, with no atom moved, in HISS, which has exact exchange only at middle range, on PBE: at most 36%, where two electrons are 0.8 Å apart, and none where they meet or are far apart."], "values": {"band_gap_by_HISS_in_eV": 3.2, "excess_of_the_least_direct_gap_over_the_band_gap_by_HISS_in_eV": 0.04}, "structure": {"cell": {"a": 8.221, "b": 10.265, "c": 4.734}, "sites": [["Cs", "4g", 0.1057, 0.3314, 0], ["Hg", "2b", 0, 0, 0.5], ["Se", "4h", 0.2282, 0.5933, 0.5]], "relaxed_in": "r²SCAN+rVV10", "starting_structure": "a measured one from the Crystallography Open Database"}, "notes_on_the_results": {"notes": ["Band gap (HISS): 3.20 eV, indirect, from a point near k = (0.33, 0, 0) to Γ. At their nearest, the two edges' k-points lie 0.25 Å⁻¹ apart. The least direct gap is 3.24 eV, at Γ. r²SCAN+rVV10's own gap is 2.26 eV, and its least direct gap is 2.29 eV. Here k is in the reciprocal axes of the conventional cell."]}, "run_times": {"this_calculation": ["HISS single point with band energies (10 atoms, 45 k-points, bands at 10 k-points): 6.6 min on 16 vCPUs (Intel Xeon)."]}}